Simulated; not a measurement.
{"property": "charge levels of a point defect", "host": "cuprite Cu₂O", "formula": "Cu2O", "space_group": "Pn-3m", "defect": "a vacancy of O", "symbol": "v_O", "method": "The defects' values and the gaps are calculated by DFT, and not measured. The main ones are the hybrid HSE06's, with r²SCAN's beside them where those were obtained. The program is the DFT code, a plane-wave PAW code, at 420 eV, with one mean-value k-point in each supercell. In every functional the cell is held at r²SCAN's lattice, and the host's sites and the distances between them are r²SCAN's. At each charge r²SCAN relaxed many starts in the small cell (sites, bonds made or broken, spins and random moves), and the best of those in the main cell. HSE06 then relaxed the best few at the charges that might be stable, with further starts where a carrier might settle on one atom. Charged cells have Kumagai and Oba's correction (Phys. Rev. B 89, 195205), by our own code, with the static permittivity. Band edges are the perfect crystal's in the same functional, a hybrid's from a coarse mesh plus r²SCAN's change to a fine one, and they aren't shifted to the measured gap. As a check of the size, r²SCAN's lowest structures were relaxed again in the large cell. There is no spin–orbit coupling, dispersion term or vibrational energy. Each run's spin is collinear and fixed. Open shells with no net spin were tried only on dangling bonds in a covalent crystal, or where some moments had turned over by themselves. Holes on separate anions were mostly tried only with parallel spins, so their net spin is undecided.", "known_error": "Against 60 measured levels of pairs, most of them in Si and none a deep one in an oxide, this method's HSE06 missed by 0.09 eV on average and by at most 0.42, so close levels or spins may be in the wrong order, and 14 of the 60 came out metastable or at or beyond a band's edge. Against 18 measured binding energies HSE06 missed by 0.21 eV on average and by at most 0.74, nearly always binding too strongly. Other functionals' values weren't checked against measurements. Levels in wide-gap oxides and nitrides are probably less sure, since they move with the share of exact exchange. The large cell moved about 95% of r²SCAN's levels and bindings by 0.09 eV or less, though it tends to move a layered host's further. Searching 61 defects again, with three times the random moves, found a lower state in HSE06 for 5 of them, by 0.2 to 0.5 eV, and at 7 of 183 stable charges.", "definitions": "Each charge has the lowest sites, shape and spin that were found for it, so a level may join states on unlike sites. Levels are thermodynamic. Stable charges, structures and unlabelled values are HSE06's. A level at or just beyond an edge is of a localised state, and may lie inside the real gap, above all where HSE06's is too narrow. Another functional's values are for the same charges, from its own valence band, and may lie outside its own gap. They're left out where no such state was obtained in it, or its lowest isn't counted. A state isn't counted if a carrier has over 30% of its weight spread on the far half of the atoms, so shallow, hydrogen-like levels are missing, and such a donor or acceptor shows as charged across the gap. Nor is one in which the host breaks down at an extreme charge, by joining its anions with more holes than the parts bring or by further atoms leaving their sites, though most that have a milder charge's shape do count, as do most pairs with v_O at +2. Such states weren't searched in full. A state's energy is its cell's less the perfect cell's, with its electrons exchanged at the valence band's top and no reservoir for its atoms. Its nearest atoms are in Å from its middle. An atom's moment is the spin in its share of the cell, which can be a neighbour's dangling bond's. A small v is a vacancy.", "notes_with_values_in_HSE06_unless_they_name_another_method": [], "band_gap_eV": {"HSE06": 2.03, "r2SCAN": 0.79}, "stable_charges_in_HSE06": [0], "charge_transition_levels": [], "states": [{"method": "HSE06", "charge": 0, "stable_for_fermi_levels_eV": [0.0, 2.03], "net_spin_μB": 0, "structure": "A 4-fold site of O is empty. Of the host's other atoms, these have drawn together: Cu–Cu from 3.00 to 2.47 Å, Cu–Cu from 3.00 to 2.46 Å, Cu–Cu from 3.00 to 2.46 Å, Cu–Cu from 3.00 to 2.47 Å and Cu–Cu from 3.00 to 2.46 Å, and 1 more pairs.", "energy_eV": {"HSE06": 566.885}, "of_which_Kumagai_Oba_correction_eV": 0, "nearest_atoms": ["Cu 0.87 0.87 0.87", "Cu 0.87 -0.87 -0.87", "Cu -0.88 0.87 -0.88", "Cu -0.88 -0.87 0.88"]}], "search": {"charges_tried": [-2, -1, 0, 1, 2], "r2SCAN_relaxations_in_the_small_cell": 253, "r2SCAN_relaxations_in_the_main_cell": 12, "HSE06_relaxations": 2}, "host_crystal": {"lattice": "relaxed in r²SCAN", "primitive_cell_Å": ["4.2457 0.0000 0.0000", "0.0000 4.2457 0.0000", "0.0000 0.0000 4.2457"], "atoms_Å": ["Cu 0.0000 0.0000 0.0000", "Cu 0.0000 2.1228 2.1228", "Cu 2.1228 2.1228 0.0000", "Cu 2.1228 0.0000 2.1228", "O 1.0614 1.0614 1.0614", "O 3.1842 3.1842 3.1842"], "static_permittivity_in_r2SCAN_xx_yy_zz": [9.2, 9.2, 9.2], "supercells": {"small": {"atoms": 72, "nearest_image_Å": 10.4}, "main": {"atoms": 120, "nearest_image_Å": 12.7, "matrix": [[-2, 1, 2], [2, -2, 1], [2, 1, 2]], "k_point": [0.23, -0.23, 0.25]}, "large": {"atoms": 240, "nearest_image_Å": 15.9}}}, "run_times": ["search of many r²SCAN relaxations, four at a time, in the small cell, 5 runs (71 atoms): 629 to 1,354 s each on 16 vCPUs (AMD EPYC).", "r²SCAN relaxation, in the main cell, 13 runs: 57 to 163 s each on 8 vCPUs (AMD EPYC).", "HSE06 band edges, in the primitive cell (6 atoms): 10 s on 32 vCPUs (AMD EPYC).", "r²SCAN band edges, in the primitive cell, 2 runs (6 atoms): 4 to 7 s each on 32 vCPUs (AMD EPYC).", "HSE06 relaxation, in the main cell, 3 runs: 5 to 7 s each on one H100.", "r²SCAN relaxation, in the large cell, 2 runs: 5 to 6 s each on one H100."]}